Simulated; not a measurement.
{"formula": "Lu2S3", "space_group": "Pnma", "property": "orbital make-up of the electronic states", "method": {"name": "r²SCAN, with Löwdin's projections of the states", "program": "our DFT code", "known_error": "In our tests on 61 crystals, our DFT code and VASP agreed within 0.05 eV on a centre and 1 point on a share nine times in ten, but another choice of orbitals often changes a share by 10 to 60% of itself, and typically moves a centre by 0.1 eV, or by 0.3 for an early metal's d and 0.7 for a metal's p."}, "notes": ["Our DFT code projects the states on free atoms' orbitals, made orthogonal by Löwdin's method, and our own script averages over energy, so counts and shares are approximate.", "A shell's centre is the mean energy of the middle 80% of its filled states, over all its element's atoms, and its marks are the means around their 10% and 90% points. Its count includes its share of the bonds, so a formally empty shell has one too.", "Energies are from the valence-band top, and states are counted down to −12 eV, or −17 for Lu 5d and S 3p. A shell may have gaps between its marks, so its centre is a mean and needn't be a level. Weight in a distant band can pull a mark far out, and the centre too.", "The shares of the highest filled and the lowest empty state are means over any states that are degenerate with them. Those within 0.3 eV can differ, since a flatter band nearby can outweigh that state.", "The rest of the states lies in shells that aren't named, such as most elements' outer s, or in no orbital, as between the atoms. Most metals' empty p shells aren't projected on, so their neighbours' counts and shares take in part of that weight.", "The d shell of Lu is wide enough to take in part of the neighbours' states, so its weight in the filled states can be too high.", "r²SCAN puts Lu's filled 4f levels too high, so their centre is too shallow.", "These states are calculated without spin–orbit coupling, which would split Lu 4f.", "The remaining notes are on the crystal's structure and ground state.", "A real form can lie above another if it is made at high pressure or temperature. DFT can also misrank two forms, as r²SCAN puts rutile above anatase, and hcp Co above bcc."], "structure": {"cell": {"a": 10.401, "b": 3.768, "c": 10.366}, "sites": [["Lu", "4c", 0.0111, 0.25, 0.187], ["Lu", "4c", 0.1916, 0.25, 0.5038], ["S", "4c", 0.118, 0.25, 0.9441], ["S", "4c", 0.2743, 0.25, 0.1923], ["S", "4c", 0.4537, 0.25, 0.8728]], "relaxed_in": "r²SCAN", "starting_structure": "a calculated one from the Materials Project"}, "values": {"filled_shells": {"Lu 5d": {"electrons_per_atom": 1.9, "centre_eV": null, "lower_mark_eV": null, "upper_mark_eV": -1.1}, "Lu 4f": {"electrons_per_atom": 14.0, "centre_eV": -4.3, "lower_mark_eV": -4.4, "upper_mark_eV": -4.2}, "S 3p": {"electrons_per_atom": 4.7, "centre_eV": -2.54, "lower_mark_eV": -4.6, "upper_mark_eV": -0.8}}, "shares_within_0.3_eV_of_the_valence_band_top_percent": {"S 3p": 87, "Lu 5d": 9, "Lu 4f": 1, "the rest": 3}, "shares_within_0.3_eV_of_the_conduction_band_bottom_percent": {"Lu 5d": 84, "S 3p": 9, "the rest": 6}, "shares_of_the_highest_filled_state_percent": {"S 3p": 90, "Lu 5d": 7, "Lu 4f": 1, "the rest": 3}, "shares_of_the_lowest_empty_state_percent": {"Lu 5d": 87, "S 3p": 7, "the rest": 6}}, "ground_state": {"method": "r²SCAN", "program": "our DFT code", "energy_above_hull_meV_per_atom": 56, "magnetic_order": "none"}, "notes_on_the_results": {"notes": ["Part of Lu 5d lies far down, among the s bands, which pull its lower mark down to −12.3 eV, and can pull its centre too, which comes out at −4.23 eV, so neither is given as a value.", "The remaining notes are on the crystal's structure and ground state.", "The crystal lies 56 meV per atom above another structure of this formula, one built by analogy with a form of Sc₂S₃, in space group Fddd.", "At its size, the gap in r²SCAN is typically 20 to 40% too narrow, by our tests, and can be under half the real one."]}, "run_times": {"this_property": ["Our DFT code, r²SCAN single point with density of states (20 atoms, 63 k-points, 540-point k-mesh for the density of states): 47 s on 16 vCPUs (AMD EPYC)."]}}